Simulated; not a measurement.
{"formula": "TbFe2Zn20", "space_group": "Fd-3m", "property": "magnetic ground state among collinear orders", "method": {"name": "r²SCAN", "program": "our DFT code", "known_error": "On metals of V to Ni other than oxides and halides in our tests, it told rightly whether a magnet has a net moment or is an antiferromagnet in 82 of 96, made strong magnets' net moments 14% too large on average, and gave moments to 13 of 22 that have no magnetic order. Its competing phases and elements may have used any of our builds. Put on one zero, their energies agreed within 0.13 meV per atom in nine of ten, but about one magnetic run in fifty ended in another state."}, "notes": ["The moments are spins alone, and a site's is that within a sphere whose radius is about 0.4 of its atom's shortest bond.", "A label such as Zn1 counts that element's sites, in the structure's order.", "Moments that are too large can reverse the polarisation's sign, as they do in iron.", "Tb is calculated as trivalent, with its 4f electrons held in the core, so their moment and levels are left out. Its PAW file is pslibrary's, regenerated with an added f projector that was set by agreement with VASP.", "r²SCAN puts the magnetic metals Cr, Fe and Co too low in energy beside many of their compounds, so one that has been made can seem unstable, most of all where that element is among its competing phases.", "In our tests r²SCAN made most magnetic metals' net moments too large, a few by over half. A weak moment can be several times too large, and even a large one may not be real."], "caution": "Some of these results are doubtful; see the notes after them.", "structure": {"origin_choice": 2, "cell": {"a": 13.91}, "sites": [["Tb", "8a", 0.125, 0.125, 0.125], ["Fe", "16d", 0.5, 0.5, 0.5], ["Zn", "16c", 0, 0, 0], ["Zn", "48f", 0.4894, 0.125, 0.125], ["Zn", "96g", 0.0588, 0.0588, 0.3266]], "relaxed_in": "r²SCAN", "starting_structure": "a calculated one from the Materials Project"}, "values": {"magnetic_order_without_4f_moments": "ferromagnetic", "kind_of_order_is_decided_in_this_method": false, "net_moment_without_4f_moments_μB_per_formula_unit": 2.35, "magnetisation_without_4f_moments_T": 0.081, "site_moments_without_4f_moments_μB": {"Tb": -0.16, "Fe": 1.9, "Zn1": -0.03, "Zn2": -0.04}, "spin_polarisation_at_fermi_level_percent_without_4f_moments": -12, "list_of_orders": [{"order": "parallel spins", "energy_meV_per_magnetic_atom": 0}, {"order": "spins opposed in 2/3 of the Fe–Fe pairs at 4.92 Å", "energy_meV_per_magnetic_atom": 3.8}, {"order": "spins opposed in half of the Fe–Fe pairs at 4.92 Å", "energy_meV_per_magnetic_atom": 5.3}, {"order": "spins opposed in 7/12 of the Fe–Fe pairs at 4.92 Å", "energy_meV_per_magnetic_atom": 19.6}]}, "measured": ["The measured magnetic order of its Tb atoms is ferromagnetic, at 20 K, by neutron diffraction, on a single crystal (Tian et al., arXiv:1003.4911, 2010). The calculation holds the 4f electrons of Tb in the core, and so leaves out their moments.", "A real order can be non-collinear, or repeat over a longer distance than any of the few arrangements that are calculated."], "ground_state": {"method": "r²SCAN", "program": "our DFT code", "energy_above_hull_meV_per_atom": 23}, "notes_on_the_results": {"notes": ["By their coarse meshes of k-points, the list's energies can be several meV off.", "The polarisation is averaged over about 0.1 eV, and is negative since it favours the minority spin.", "The magnetic order is undecided, since the lowest states are too close to rank with confidence. One of them has a net moment of 1.3 μB per formula unit, and the values are for another.", "This is the lowest state found from nine collinear starts. The list's distances and energies, per Fe, are from rougher runs with fewer k-points, on the structure relaxed from parallel spins. With the two compared states relaxed and with the full k-points, the best other state (spins opposed in half of the pairs at 4.92 Å) lies 0.7 meV per Fe higher. The list leaves out further states, from +43 up."]}}